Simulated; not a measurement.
{"series": "Ag adatoms on α-Al₂O₃(0001), with different endings", "what_changes": "the surface's ending", "about": "These values are gathered from the members' own records, and the series may have further members that aren't given here. A pair of members is compared in the methods that have both. The methods disagree on it if two put it in opposite orders, each by more than any stated margin, and it's otherwise too close to tell if one is within that margin. Signs are counted likewise. A percentage is null where the mean size is within the margin. Agreement between methods doesn't show that they're right.", "quantities": [{"quantity": "barrier for hopping, in the easiest direction, in eV", "methods_and_checks": ["Plane-wave PAW in the DFT code. Sites and paths were searched on a learned potential that was corrected to each member's first method, and were converged in every semilocal one, while any hybrid's values are single points. A barrier for hopping is the highest saddle on the lowest route that was found from the adatom's lowest site to a copy of it, less that site's energy. On flat faces, mostly of metals, r²SCAN+rVV10's barriers have a median error of 26% against 87 measurements, which misses our mark of 20%. Only 9 of them weren't on metals."], "members": [{"member": "bare α-Al₂O₃(0001)", "r²SCAN+rVV10": 0.134, "rev-vdW-DF2": 0.1, "PBEsol": 0.177, "HSE06": 0.171}, {"member": "hydroxylated α-Al₂O₃(0001), with 15.3 bridging OH per nm²", "note": "Its own record lists a doubt. The search's lowest site opens no bond of the surface's caps. A separate start, with the atom inside one of the surface's bonds to H, ended with one O–H bond open, 1.11 eV higher in r²SCAN+rVV10. That is only a local minimum, and other such structures, which can be far lower, weren't sought.", "r²SCAN+rVV10": 0.185, "rev-vdW-DF2": 0.203, "PBEsol": 0.203, "HSE06": 0.175}], "agreement": {"margin": 0.02, "all methods": {"on_each_member's_sign": {"agree": 2, "disagree": 0}, "on_each_pair's_order": {"agree": 0, "disagree": 0, "too_close_to_tell": 1}}, "rev-vdW-DF2 against r²SCAN+rVV10": {"on_each_member's_sign": {"agree": 2, "disagree": 0}, "on_each_pair's_order": {"agree": 1, "disagree": 0}, "mean_difference": -0.008, "mean_absolute_difference_as_percent_of_the_mean_size": 16.3, "mean_absolute_difference_in_changes_between_members_as_percent_of_their_mean_size": 102.0}, "PBEsol against r²SCAN+rVV10": {"on_each_member's_sign": {"agree": 2, "disagree": 0}, "on_each_pair's_order": {"agree": 1, "disagree": 0}, "mean_difference": 0.0305, "mean_absolute_difference_as_percent_of_the_mean_size": 19.1, "mean_absolute_difference_in_changes_between_members_as_percent_of_their_mean_size": 49.0}, "HSE06 against r²SCAN+rVV10": {"on_each_member's_sign": {"agree": 2, "disagree": 0}, "on_each_pair's_order": {"agree": 0, "disagree": 0, "too_close_to_tell": 1}, "mean_difference": 0.0135, "mean_absolute_difference_as_percent_of_the_mean_size": 14.7, "mean_absolute_difference_in_changes_between_members_as_percent_of_their_mean_size": 92.2}}}, {"quantity": "adsorption energy, in eV", "methods_and_checks": ["Plane-wave PAW in the DFT code. Sites and paths were searched on a learned potential that was corrected to each member's first method, and were converged in every semilocal one, while any hybrid's values are single points. An adsorption energy is from the clean slab and the free atom, and is negative where the atom binds. Against 26 measured adsorption energies of metal atoms, nearly all on metals, r²SCAN+rVV10's median error is 26% (0.53 eV; always guessing the measured median gives 15%), and it binds too strongly in 21. That misses our mark of 10%."], "members": [{"member": "bare α-Al₂O₃(0001)", "r²SCAN+rVV10": -0.888, "rev-vdW-DF2": -0.654, "PBEsol": -0.681, "HSE06+D3(BJ)": -0.751}, {"member": "hydroxylated α-Al₂O₃(0001), with 15.3 bridging OH per nm²", "note": "Its own record lists a doubt. The search's lowest site opens no bond of the surface's caps. A separate start, with the atom inside one of the surface's bonds to H, ended with one O–H bond open, 1.11 eV higher in r²SCAN+rVV10. That is only a local minimum, and other such structures, which can be far lower, weren't sought.", "r²SCAN+rVV10": -0.64, "rev-vdW-DF2": -0.472, "PBEsol": -0.453, "HSE06+D3(BJ)": -0.529}], "agreement": {"margin": 0.02, "all methods": {"on_each_member's_sign": {"agree": 2, "disagree": 0}, "on_each_pair's_order": {"agree": 1, "disagree": 0}}, "rev-vdW-DF2 against r²SCAN+rVV10": {"on_each_member's_sign": {"agree": 2, "disagree": 0}, "on_each_pair's_order": {"agree": 1, "disagree": 0}, "mean_difference": 0.201, "mean_absolute_difference_as_percent_of_the_mean_size": 26.3, "mean_absolute_difference_in_changes_between_members_as_percent_of_their_mean_size": 26.6}, "PBEsol against r²SCAN+rVV10": {"on_each_member's_sign": {"agree": 2, "disagree": 0}, "on_each_pair's_order": {"agree": 1, "disagree": 0}, "mean_difference": 0.197, "mean_absolute_difference_as_percent_of_the_mean_size": 25.8, "mean_absolute_difference_in_changes_between_members_as_percent_of_their_mean_size": 8.1}, "HSE06+D3(BJ) against r²SCAN+rVV10": {"on_each_member's_sign": {"agree": 2, "disagree": 0}, "on_each_pair's_order": {"agree": 1, "disagree": 0}, "mean_difference": 0.124, "mean_absolute_difference_as_percent_of_the_mean_size": 16.2, "mean_absolute_difference_in_changes_between_members_as_percent_of_their_mean_size": 10.5}}}]}